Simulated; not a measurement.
{"formula": "PaCo2SiC", "space_group": "Cmcm", "property": "relaxed structure and formation energy", "method": {"name": "r²SCAN", "program": "dft", "known_error": "On compounds of Pa to Cm in our tests, with or without rVV10, it missed over 50 measured formation enthalpies by 0.07 to 0.08 eV per atom and 147 volumes by 2.2% on average. Its competing phases and elements may have used any of our builds. Put on one zero, their energies agreed within 0.13 meV per atom in nine of ten, but about one magnetic run in fifty ended in another state."}, "notes": ["A learned potential took the relaxation's first steps, and DFT finished it. No distortion of lower symmetry was looked for, except any that an order of spins or orbitals brings, so the crystal may be unstable against one.", "The values with spin–orbit coupling rest on a further run, with no atom moved and the spins started along c. All the others leave it out. With Pa to Cm we haven't tested the coupling's effect on the formation energy against measurement, and it can differ much between functionals and between programs.", "The hull is built from a list of measured and predicted phases of these elements, in the same method. Most of those were relaxed by a learned potential and then loosely by DFT, which in a few left the potential's cell as it was.", "In our tests the cohesive energies of 22 transition metals missed by 0.4 eV per atom on average, and a compound carries its elements' errors in proportion.", "In our tests the cohesive energies of Th to Cm missed by up to 1 eV per atom.", "The states at the Fermi level are averaged over about 0.1 eV.", "Our list of phases has no other structure of this formula, so none was compared.", "Few compounds of Pa have been made, so a missing competing phase is likelier than usual.", "r²SCAN puts the magnetic metals Cr, Fe and Co too low in energy beside many of their compounds, so one that has been made can seem unstable, most of all where that element is among its competing phases. In our tests, the formation energies of CoSb, Co₂P, Zr₂Co, HfCo₂, FeGe, FeSi and Cr₃Si lay about 0.1 to 0.2 eV per atom above measured ones, but those of Pt's alloys with Cr or Fe (CrPt₃, FePt, FePt₃ and Fe₃Pt) lay about as far below.", "Protactinium has no stable isotope, so this crystal is radioactive.", "A non-collinear magnetic order, of which none was calculated, may be lower.", "DFT can miss strong correlation in the 5f bands of protactinium, so the real states at the Fermi level may be quite different.", "r²SCAN can give a metal moments that are too large, or that the real one lacks, and can choose the wrong order."], "caution": "Some of these results are doubtful; see the notes after them.", "values": {"formation_energy_eV_per_atom": -0.486, "energy_above_hull_meV_per_atom": 31, "cohesive_energy_eV_per_atom": 6.11, "band_gap_eV": 0.0, "states_at_fermi_level_per_eV_per_atom": 0.61, "unenhanced_sommerfeld_coefficient_mJ_per_K2_per_mol_of_atoms": 1.43, "density_g_per_cm3": 9.86, "volume_Å3_per_atom": 13.11, "magnetic_order": "antiferromagnetic", "kind_of_order_is_decided_in_this_method": false, "net_moment_μB_per_formula_unit": 0.0, "formation_energy_with_spin_orbit_eV_per_atom": -0.502, "band_gap_with_spin_orbit_eV": 0.0, "states_at_fermi_level_with_spin_orbit_per_eV_per_atom": 0.63, "dimensions_of_bonding": 3, "is_polar": false, "nearest_neighbours_Å": {"Co–C": 1.84, "Co–Si": 2.33, "Pa–C": 2.54}, "neighbours": {"Pa": "4 C at 2.54 Å, 3 Si (1 at 2.98 and 2 at 3.01 Å), 10 Co (4 at 2.99, 2 at 3.27 and 4 at 3.28 Å) and 4 Pa (2 at 3.53 and 2 at 3.66 Å)", "Co": "1 C at 1.84 Å, 3 Si (2 at 2.33 and 1 at 2.34 Å), 3 Co (1 at 2.62 and 2 at 2.64 Å) and 5 Pa (2 at 2.99, 1 at 3.27 and 2 at 3.28 Å)", "Si": "6 Co (4 at 2.33 and 2 at 2.34 Å) and 3 Pa (1 at 2.98 and 2 at 3.01 Å)", "C": "2 Co at 1.84 Å (180° apart) and 4 Pa at 2.54 Å [CCo₂Pa₄ octahedron, angles 84 to 96°]"}, "shortest_distances_of_other_pairs_Å": {"Si–Si": 3.66}, "lowest_mixture_of_other_formulas": [{"formula": "PaCoSiC", "space_group": "P4/nmm", "share_of_atoms": 0.8, "formation_energy_eV_per_atom": -0.646, "structure_is_from": "Alexandria"}, {"formula": "Co", "share_of_atoms": 0.2}], "energy_above_that_mixture_meV_per_atom": 31}, "structure": {"cell": {"a": 3.656, "b": 10.752, "c": 6.668}, "sites": [["Pa", "4c", 0, 0.4462, 0.25], ["Co", "8f", 0, 0.1676, 0.0534], ["Si", "4c", 0, 0.7237, 0.25], ["C", "4a", 0, 0, 0]], "relaxed_in": "r²SCAN", "before_relaxation": {"source": "a calculated one from the Alexandria database", "space_group": "Cmcm", "cell": {"a": 3.677, "b": 10.779, "c": 6.675}, "sites": [["Pa", "4c", 0, 0.4474, 0.25], ["Co", "8f", 0, 0.1673, 0.0528], ["Si", "4c", 0, 0.7234, 0.25], ["C", "4a", 0, 0, 0]]}}, "notes_on_the_results": {"notes": ["Through its 4 C, Pa shares edges with 4 Pa, and corners with 4 Pa (Pa–C–Pa 180°). That count leaves out Co and Si.", "The formation energy is relative to tetragonal Pa, ferromagnetic fcc Co (lower in r²SCAN than its usual form), diamond Si and graphite.", "The magnetic order is undecided, since the lowest states are too close to rank with confidence."]}, "run_times": {"relaxation_and_ground_state": ["The learned potential PET-OMat, first guess at the structure, which DFT may not use (10 atoms): 11 s on 4 vCPUs (AMD EPYC).", "r²SCAN single point, 5 runs (10 atoms): from 15 s (80 k-points, spin-polarised) to 56 s (240 k-points, spin-polarised, light settings) on 4 vCPUs (Intel Xeon), summing to 2.6 min.", "r²SCAN single point, 13 runs (spin-polarised): from 5 s (10 atoms, 240 k-points, light settings) to 51 s (40 atoms, 72 k-points, light settings) on 16 vCPUs, summing to 6.3 min.", "r²SCAN relaxation, 2 runs (spin-polarised): 25 s (10 atoms, 300 k-points, 6 steps) and 37 s (20 atoms, 150 k-points, 5 steps) on 16 vCPUs (Intel Xeon).", "r²SCAN single point (10 atoms, 240 k-points, spin-polarised, light settings): 6.8 min on 4 vCPUs (Intel Xeon).", "r²SCAN single point (20 atoms, 144 k-points, spin-polarised, light settings): 74 s on 16 vCPUs (Intel Xeon).", "r²SCAN single point with band energies (20 atoms, 400 k-points, bands at 256 k-points, spin-polarised): 75 s on 16 vCPUs (AMD EPYC).", "r²SCAN single point with density of states (20 atoms, 80 k-points, 640-point k-mesh for the density of states, spin-polarised): 38 s on 16 vCPUs (Intel Xeon).", "r²SCAN+SOC single point with density of states (20 atoms, 80 k-points, 640-point k-mesh for the density of states): 4.4 min on 16 vCPUs (Intel Xeon).", "Together these used 4.6 vCPU-hours."]}}